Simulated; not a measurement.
{"property": "core-level binding energies and their shifts (XPS)", "surface": "fluorinated wurtzite ZnO(10-10), with 11.9 F per nm²", "species": "SiCl4 (silicon tetrachloride), after a reaction on the surface. It is split into Cl3Si (bonded to the surface's O) and Cl (bonded to the surface's Zn). Within the adsorbate 1 Si–Cl bond opened. Within the slab 3 Zn–O and 3 Zn–F bonds opened and 3 Zn–O and 4 Zn–F bonds formed.", "structure_from": "r²SCAN+rVV10 in our DFT code relaxed it, after a search with a learned potential. That search was for the whole adsorbate and met this product on the way, so other products may lie lower, and the barrier to it wasn't calculated. In that functional it lies at -1.74 eV from the clean slab and the free adsorbate.", "series": ["Core levels of the products of the adsorption of the chlorosilanes on fluorinated wurtzite ZnO(10-10), with 11.9 F per nm², changing the number of Cl", "Core levels of the products of the adsorption of the compounds SiX4 on fluorinated wurtzite ZnO(10-10), with 11.9 F per nm², changing the ligands", "Core levels of the products of the adsorption of the compounds MCl4 on fluorinated wurtzite ZnO(10-10), with 11.9 F per nm², changing the central atom M", "Core levels of the products of the adsorption of SiCl4 on fluorinated crystalline oxides, changing the oxide", "Core levels of the products of the adsorption of SiCl4 on wurtzite ZnO(10-10), changing how the surface is ended"], "slab": "The slab was cut from the bulk crystal, with 4 bilayers, of which the lowest 2 are held. Some of the top layer's O were each exchanged for two F, at places that were sought with the learned potential PET-MAD and ranked in r²SCAN+rVV10. That layer is an oxyfluoride, with about a quarter of the F below the surface. Its back has the same ending, which is held too. Here its cell has 32 F, 64 Zn, 48 O, Si and 4 Cl in all, on 1.34 nm², which makes 0.75 of the added species per nm². The clean face is metastable, as a rearranged form of a slab of 144 atoms lies about 1.6 eV lower in r²SCAN+rVV10.", "definition": "A binding energy is the energy that takes one electron out of that atom's core shell, with the other electrons relaxed and the nuclei held, as in the main line of an X-ray photoelectron spectrum (XPS). It counts from the clean face's vacuum level, with the substrate's own lines held where they are on the clean face, as spectra are aligned in practice. A measured spectrum counts from the sample's Fermi level, and so lies several eV lower, so it's the distances between the lines here, the substrate's included, that compare with one. A shift is this line less the other, so that a positive one is a higher binding energy. Its initial-state part is the change in the depth of the shell's Kohn–Sham level without a hole, and its final-state part is the rest, which is negative where the hole is better screened. Satellites, multiplets and vibrations are left out.", "method": "Plane-wave PAW DFT in VASP 6.6.1, in r²SCAN, HSE06 and PBEsol, all on that one structure, with a cutoff of 450 eV, real-space projectors, Gaussian smearing of 0.05 eV, the Γ point, and the Coulomb kernel cut off across the vacuum. The PAW files are F, Zn, O, Si_GW and Cl_GW. Each energy is the difference of two self-consistent total energies, with and without the hole (ΔSCF). The hole is spherical and has no spin, and the rest of the core is frozen. The runs have no spin. The electron leaves the slab. Our own classical correction turns the thin slab, with a hole in every cell, into a thick solid with one hole. It treats the hole as a charge in a layered dielectric (after Komsa and Pasquarello, Phys. Rev. Lett. 110, 095505, 2013), whose permittivity is the slab's own answer to a field in r²SCAN. With a hole the bands' fillings are held, with few or no empty bands, so VASP's warnings of too few bands and of their order are expected. The energy is minimised until a step gains under 3 meV, or for at most 16 steps (twice, if those still gain over 30), in PBEsol from the ground state's orbitals, and then in each other functional from the last one's. That aims at the state which grows out of the ground state, though where the hole pulls an empty level down, electrons can drift into it. Charges are Bader's, from critic2, and count the hole's own. They're only a rough guide to a shift, since a hole makes its atom's basin swell, and the border between two atoms of one element moves easily. So a species' gain of Bader electrons overstates what the hole draws from the slab, most of all where its atom is bonded to the surface. A bond here is a distance within about 0.4 Å of the sum of two covalent radii.", "scale": "The calculation gives only differences, so each functional is made to match one measured line of each element, which no shift depends on: Si 2p3/2 at 107.1 eV in SiH4 gas (our estimate from the 107.3 eV that Ozaki et al., 2016 give for Si 2p, which we take for the doublet's centre); Cl 2p3/2 at 207.39 eV in HCl gas (as given by Beach, 1985); O 1s at 539.9 eV in H2O gas (as given by Ozaki et al., 2016); Zn 2p3/2 at 1021.8 eV from the Fermi level in zinc (as given by the X-Ray Data Booklet), with HSE06 made to match r²SCAN on ZnMe2 gas instead; F 1s at 694.31 eV in HF gas (as given by Beach, 1985). ", "known_errors": "Our lab check was on OH, water and small molecules on oxides, half of them on TiO₂. r²SCAN missed 14 measured shifts between two lines of one element in one sample by 0.30 eV on average, or 11% of their mean size (HSE06 by 0.31 eV and PBEsol by 0.29 eV), and by 1.1 at most, and had the right sign in 14 of the 14 of 0.2 eV or more. It missed 4 distances between lines of unlike elements by 0.34 eV on average, or 0.16% (HSE06 by 0.26 eV and PBEsol by 0.53 eV), and by 0.5 at most. That met our own marks. It had no case like this one, with such a species on this sort of substrate, so these values' errors may be larger. The scale of Zn is set in a metallic crystal, and carries over to other materials less well. On such scales r²SCAN's binding energies of gases were off from measurements by -0.1 to +0.1 eV for Sn, -1.2 to -0.3 eV for Ti, -1.1 to -0.3 eV for Cr, +0.3 to +0.4 eV for Fe and +0.2 to +0.9 eV for Co (at most 0.3%), and no other element was tested. A distance between such a line and another element's has that error too, and shifts between like compounds should be surer. On the molecules by which we chose the PAW files, r²SCAN's shifts differed on average from those of all-electron PySCF, whose whole core relaxes, by 0.18 eV for Si (7%; 6 molecules; 0.11 eV in the final-state part alone), 0.09 eV for Cl (3%; 7 molecules; 0.03 eV in the final-state part alone), 0.03 eV for O (2%; 8 molecules; 0.05 eV in the final-state part alone), 0.14 eV for Zn (6%; 3 molecules; 0.29 eV in the final-state part alone) and 0.03 eV for F (3%; 8 molecules; 0.01 eV in the final-state part alone). In tests on a few insulators and semiconductors, a line moved by 0.03 eV on average and 0.16 at most with the holes twice as far apart, at the same coverage (21 holes, in PBEsol); by 0.03 eV on average and 0.10 at most with a thicker slab (9 holes, in PBEsol); by 0.01 eV on average and 0.08 at most with a finer k-mesh (15 holes, in PBEsol); by 0.03 eV on average and 0.13 at most with a cutoff of 600 eV and exact projectors (9 holes, in r²SCAN). Between our thin slabs of one compound, the distance of the substrate's own lines from each other varies by up to about 0.4 eV (0.7 in SrTiO₃). No shift of a surface species from a free molecule was checked against measurements, and such a one also has the error of the face's vacuum level. The lines are for this coverage, and include the field of the species in the other cells. In three PBEsol tests outside metals, a quarter of the coverage moved a line by 0.14 to 0.37 eV, or 14 to 27% of the species' change to the vacuum level. A line also depends on its structure: bonds 0.02 Å shorter moved one molecule's Hf 4f by 0.22 eV.", "not_calculated": "The lines of 7 further sorts of atom in or beside the species.", "substrate": {"about": "Its own lines are of a hole on one atom near the clean slab's middle, which is only 6 Å under its outermost atoms, moved by their initial-state shifts to the mean of that element's atoms there.", "binding_energy_eV": {"Zn 2p3/2": {"r²SCAN": 1027.9, "HSE06": 1028.14, "PBEsol": 1027.7}, "O 1s": {"r²SCAN": 537.17, "HSE06": 537.24, "PBEsol": 537.19}}, "standard_deviation_of_those_atoms'_levels_in_r²SCAN_eV": {"Zn": 0.08, "O": 0.09}, "electronic_permittivity_in_the_slab's_middle_in_r²SCAN": 4.3, "change_of_the_vacuum_level_from_the_clean_face's_in_r²SCAN_eV": -0.61}, "lines": [{"line": "Si 2p3/2", "atom": "Si1", "which_is": "Si in Cl3Si, bonded to 3 Cl, and to O of the surface", "atoms_like_it_with_itself": 1, "bond_lengths_ang": {"Cl": [2.02, 2.04, 2.05], "surface O": [1.61]}, "height_over_the_clean_face's_outermost_heavy_atom_ang": 0.2, "binding_energy_eV": {"r²SCAN": 109.96, "HSE06": 110.17, "PBEsol": 109.56}, "shifts": [{"from": "free SiCl4's Si bonded to 4 Cl", "eV": {"r²SCAN": -0.24, "HSE06": -0.1, "PBEsol": -0.42}, "initial-state_part_in_r²SCAN_eV": 0.81, "final-state_part_in_r²SCAN_eV": -1.05}], "in_r²SCAN": {"bader_charge_without_and_with_the_hole_e": [2.99, 2.63], "species'_gain_of_bader_electrons_with_the_hole": 0.32, "correction_for_the_hole's_images_already_included_eV": 2.81}}, {"line": "Cl 2p3/2", "atom": "Cl2", "which_is": "Cl, bonded to 2 Zn of the surface", "atoms_like_it_with_itself": 1, "bond_lengths_ang": {"surface Zn": [2.27, 2.3]}, "height_over_the_clean_face's_outermost_heavy_atom_ang": 0.2, "binding_energy_eV": {"r²SCAN": 205.61, "HSE06": 205.73, "PBEsol": 205.5}, "shifts": [{"from": "free SiCl4's Cl bonded to Si", "eV": {"r²SCAN": -1.11, "HSE06": -0.99, "PBEsol": -1.19}, "initial-state_part_in_r²SCAN_eV": 0.46, "final-state_part_in_r²SCAN_eV": -1.57}], "in_r²SCAN": {"bader_charge_without_and_with_the_hole_e": [-0.58, 0.07], "species'_gain_of_bader_electrons_with_the_hole": 0.31, "correction_for_the_hole's_images_already_included_eV": 2.72}}, {"line": "Cl 2p3/2", "atom": "Cl3", "which_is": "Cl in Cl3Si, bonded to Si", "atoms_like_it_with_itself": 3, "bond_lengths_ang": {"Si": [2.04]}, "height_over_the_clean_face's_outermost_heavy_atom_ang": 0.7, "binding_energy_eV": {"r²SCAN": 206.76, "HSE06": 206.9, "PBEsol": 206.55}, "shifts": [{"from": "free SiCl4's Cl bonded to Si", "eV": {"r²SCAN": 0.05, "HSE06": 0.18, "PBEsol": -0.15}, "initial-state_part_in_r²SCAN_eV": 1.24, "final-state_part_in_r²SCAN_eV": -1.19}], "in_r²SCAN": {"bader_charge_without_and_with_the_hole_e": [-0.72, 0.02], "species'_gain_of_bader_electrons_with_the_hole": 0.16, "range_of_the_like_atoms'_initial-state_shifts_from_this_one_eV": [-0.23, 0.01], "correction_for_the_hole's_images_already_included_eV": 2.84}}, {"line": "O 1s", "atom": "O4", "which_is": "surface O bonded to 2 Zn, and to Si of the species", "atoms_like_it_with_itself": 1, "bond_lengths_ang": {"Zn": [1.98, 1.99], "species Si": [1.61]}, "height_over_the_clean_face's_outermost_heavy_atom_ang": -1.3, "binding_energy_eV": {"r²SCAN": 538.47, "HSE06": 538.58, "PBEsol": 538.35}, "shifts": [{"from": "the substrate's own line", "eV": {"r²SCAN": 1.3, "HSE06": 1.33, "PBEsol": 1.15}, "initial-state_part_in_r²SCAN_eV": 0.49, "final-state_part_in_r²SCAN_eV": 0.81}], "in_r²SCAN": {"bader_charge_without_and_with_the_hole_e": [-1.47, -0.88], "correction_for_the_hole's_images_already_included_eV": 2.65}}, {"line": "Zn 2p3/2", "atom": "Zn5", "which_is": "surface Zn bonded to O and 2 F, and to Cl of the species", "atoms_like_it_with_itself": 1, "bond_lengths_ang": {"O": [1.93], "F": [1.94, 2.08], "species Cl": [2.27]}, "height_over_the_clean_face's_outermost_heavy_atom_ang": -1.3, "binding_energy_eV": {"r²SCAN": 1028.68, "HSE06": 1028.92, "PBEsol": 1028.37}, "shifts": [{"from": "the substrate's own line", "eV": {"r²SCAN": 0.78, "HSE06": 0.78, "PBEsol": 0.67}, "initial-state_part_in_r²SCAN_eV": 0.21, "final-state_part_in_r²SCAN_eV": 0.57}], "in_r²SCAN": {"bader_charge_without_and_with_the_hole_e": [1.35, 1.94], "correction_for_the_hole's_images_already_included_eV": 2.59}}, {"line": "F 1s", "atom": "F6", "which_is": "surface F bonded to Zn", "atoms_like_it_with_itself": 1, "bond_lengths_ang": {"Zn": [2.06]}, "height_over_the_clean_face's_outermost_heavy_atom_ang": -2.4, "binding_energy_eV": {"r²SCAN": 690.9, "HSE06": 690.92, "PBEsol": 690.68}, "in_r²SCAN": {"bader_charge_without_and_with_the_hole_e": [-0.81, -0.08], "correction_for_the_hole's_images_already_included_eV": 2.51}}, {"line": "Zn 2p3/2", "atom": "Zn7", "which_is": "surface Zn bonded to F and 2 O, and to Cl of the species", "atoms_like_it_with_itself": 1, "bond_lengths_ang": {"F": [1.97], "O": [2.07, 2.1], "species Cl": [2.3]}, "height_over_the_clean_face's_outermost_heavy_atom_ang": -1.0, "binding_energy_eV": {"r²SCAN": 1028.61, "HSE06": 1028.84, "PBEsol": 1028.3}, "shifts": [{"from": "the substrate's own line", "eV": {"r²SCAN": 0.71, "HSE06": 0.7, "PBEsol": 0.6}, "initial-state_part_in_r²SCAN_eV": 0.21, "final-state_part_in_r²SCAN_eV": 0.5}], "in_r²SCAN": {"bader_charge_without_and_with_the_hole_e": [1.34, 1.91], "correction_for_the_hole's_images_already_included_eV": 2.62}}], "agreement_of_the_functionals": {"shifts_whose_sign_they_agree_on": 5, "shifts_whose_sign_they_disagree_on": 1, "their_mean_span": "0.21 eV, or 30% of the shifts' mean size"}, "clean_face's_top_atoms'_binding_energies_in_r²SCAN_eV": ["F bonded to 2 Zn, 0.0 Å deep: 690.70", "Zn bonded to 2 O and 2 F, 1.2 Å deep: 1028.17", "O bonded to 3 Zn, 1.8 Å deep: 536.53", "F bonded to 3 Zn, 1.9 Å deep: 691.98", "Zn bonded to 3 F and O, 1.4 Å deep: 1028.73", "Zn bonded to 3 O and F, 2.6 Å deep: 1027.94", "O bonded to 4 Zn, 2.6 Å deep: 536.99", "F bonded to 2 Zn, 0.6 Å deep: 691.15"], "structure": {"about": "In Å, with z along the outward normal. The atoms with lines are numbered, and the rest of the species and the slab's nearest atoms follow.", "cell_ang": [[12.903, 0.0, 0.0], [0.0, 10.392, 0.0], [0.0, 0.0, 25.0]], "atoms": ["Si1 0.00 0.00 0.00", "Cl2 -1.43 -3.78 -0.04", "Cl3 -1.95 -0.32 0.48", "O4 0.15 0.17 -1.60", "Zn5 -2.77 -2.75 -1.55", "F6 -0.74 -2.24 -2.60", "Zn7 0.50 -3.64 -1.29", "Cl 1.15 -1.60 0.56", "Cl 0.70 1.49 1.16", "O -2.80 -3.77 -3.19", "F -4.49 -2.78 -0.64", "F 2.23 -3.97 -0.42", "Zn -1.27 -0.26 -2.91", "Zn 1.71 0.25 -2.83", "O 0.20 -5.49 -2.17", "F -3.10 -0.82 -2.25", "O 1.85 -3.19 -2.84", "Zn -1.65 -2.68 -4.63", "Zn 1.85 -5.11 -3.10", "O -1.51 -0.68 -4.79", "F -1.23 -7.85 -0.86", "F 2.15 -7.06 -0.45", "O 1.83 2.18 -2.80", "F -1.74 1.69 -3.21", "Zn 0.52 -7.31 -1.49", "Zn 3.34 -2.88 -1.62", "Zn -1.47 -5.18 -2.99", "Zn -4.45 -4.94 -2.93", "Zn 1.63 -2.52 -4.64", "F -5.51 -3.11 -3.13", "O 0.04 -3.15 -5.66", "F 3.32 -0.72 -2.11", "O 1.67 -0.53 -4.62"]}, "run_times": ["the ground state of a slab in VASP, in PBEsol and then r²SCAN and then HSE06, with its answer to a field (149 atoms): 4,364 s on 16 vCPUs (AMD EPYC).", "a core hole of a slab in VASP, in PBEsol and then r²SCAN and then HSE06, 7 runs (149 atoms): 2,236 to 3,863 s each on 16 vCPUs (AMD EPYC, Intel Xeon)."]}